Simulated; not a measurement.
{"series": "Knocking Al, kicked with any ligands of its own, off hydroxylated α-Al₂O₃(0001), with 15.3 bridging OH per nm², along the normal, after a modification (OH replaced by Cl)", "what_changes": "the coverage, and with it the site", "about": "These values are gathered from the members' own records, and the series may have further members that aren't given here. A pair of members is compared in the methods that have both. The methods disagree on it if two put it in opposite orders, each by more than any stated margin, and it's otherwise too close to tell if one is within that margin. Signs are counted likewise. A percentage is null where the mean size is within the margin. Agreement between methods doesn't show that they're right.", "quantities": [{"quantity": "the least kick that takes it off, in eV", "methods_and_checks": ["Molecular dynamics in r²SCAN in VASP, on few k-points, with each threshold found to within 3%. Where surfaces are compared, each has one site, chosen for its few bonds to the host, and beside a foreign atom if any is. It needn't be the easiest site. A group's atoms all get the same velocity, and the threshold for a recoil of just one of them could be quite different. A sample was searched again in other functionals. Three thresholds in r²SCAN were checked against electron-beam damage. A threshold's largest part is the energy to free an atom, which was checked by 24 elements' cohesive energies, without zero-point or spin–orbit terms. In r²SCAN those are a mean of 0.36 eV (6%) off, and the differences between elements 0.51 eV (25%), of which 94% have the right sign. The three thresholds meet the marks that were set beforehand, and those differences miss theirs, of 20%. Neither check has a surface of this sort, so it's unchecked."], "members": [{"member": "none: Al from atom 105, with 6 bonds to O", "note": "Al(OH)₃ leaves. Its own record lists doubts.", "r²SCAN": 7.83}, {"member": "21 in the cell, or 15.3 per nm²: Al₂Cl₅ from atom 94, with 2 bonds to Cl", "note": "Al₃Cl₉ leaves. After a weaker kick it comes back while moving fast sideways, and might then bounce off. Its own record lists doubts.", "r²SCAN": 3.31}]}, {"quantity": "the frozen removal energy, in eV", "methods_and_checks": ["In VASP, on few k-points. The energy to take the kicked atoms far away with every atom frozen, theirs and the slab's, as single points on the r²SCAN structure. The slab and the free atoms are each neutral, and each the lowest that a few starting spins led to. The other methods start from r²SCAN's electronic states, and only rVV10 has long-range dispersion. Nothing relaxes, so it's more than a desorption energy. It can't be measured."], "members": [{"member": "none: Al from atom 105, with 6 bonds to O", "note": "Its own record lists doubts.", "r²SCAN": 17.38, "r²SCAN+rVV10": 17.55, "PBEsol": 16.84, "RPBE": 15.16, "HSE06": 17.85}, {"member": "21 in the cell, or 15.3 per nm²: Al₂Cl₅ from atom 94, with 2 bonds to Cl", "note": "Its own record lists doubts.", "r²SCAN": 4.88, "r²SCAN+rVV10": 5.31, "PBEsol": 4.7, "RPBE": 3.87, "HSE06": 4.88}], "agreement": {"margin": 0.1, "all methods": {"on_each_member's_sign": {"agree": 2, "disagree": 0}, "on_each_pair's_order": {"agree": 1, "disagree": 0}}, "r²SCAN+rVV10 against r²SCAN": {"on_each_member's_sign": {"agree": 2, "disagree": 0}, "on_each_pair's_order": {"agree": 1, "disagree": 0}, "mean_difference": 0.3, "mean_absolute_difference_as_percent_of_the_mean_size": 2.7, "mean_absolute_difference_in_changes_between_members_as_percent_of_their_mean_size": 2.1}, "PBEsol against r²SCAN": {"on_each_member's_sign": {"agree": 2, "disagree": 0}, "on_each_pair's_order": {"agree": 1, "disagree": 0}, "mean_difference": -0.36, "mean_absolute_difference_as_percent_of_the_mean_size": 3.2, "mean_absolute_difference_in_changes_between_members_as_percent_of_their_mean_size": 2.9}, "RPBE against r²SCAN": {"on_each_member's_sign": {"agree": 2, "disagree": 0}, "on_each_pair's_order": {"agree": 1, "disagree": 0}, "mean_difference": -1.61, "mean_absolute_difference_as_percent_of_the_mean_size": 14.5, "mean_absolute_difference_in_changes_between_members_as_percent_of_their_mean_size": 9.7}, "HSE06 against r²SCAN": {"on_each_member's_sign": {"agree": 2, "disagree": 0}, "on_each_pair's_order": {"agree": 1, "disagree": 0}, "mean_difference": 0.235, "mean_absolute_difference_as_percent_of_the_mean_size": 2.1, "mean_absolute_difference_in_changes_between_members_as_percent_of_their_mean_size": 3.8}}}]}